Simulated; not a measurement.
{"material": "amorphous Lu₀.₈Hf₀.₂O₁.₆ on Ge", "family": "amorphous insulators on silicon, germanium and other cubic channels", "design": {"channel": "Ge", "host": "Lu", "guest": "Hf", "share": 0.2, "nitrogen": 0}, "what": "one cell of amorphous Lu₀.₈Hf₀.₂O₁.₆", "formula": "Hf8Lu32O64", "method": "Quenched from the melt with the learned potential PET-MAD, which also gave the vibrations, and relaxed with its cell in r²SCAN (our DFT code). The gap with vibrations is from one snapshot, so its difference from the gap at rest is noisy. A gap is at Γ. It passes over one filled level for every 20 anions, and up to as many empty ones that are spread over fewer than ten atoms. The optical permittivity is from r²SCAN in VASP.", "check_against_measurements": {"summary": "This method failed its check, against internal photoemission from one group on 12 channels and photoemission from seven groups on silicon. Between channels, a change in the insulator's conduction edge over the channel's valence edge was 0.68 eV off (root mean square), where 0.5 was allowed and predicting no change gives 0.70. A change of insulator was 0.69 eV off for electrons, against 0.64, and 0.87 for holes, against 0.92. Without silica, both were about twice as far off as predicting no change. Against internal photoemission, the conduction edges of insulators other than silica lay 0.5 eV too low on silicon, on average, and 0.5 eV too high on germanium. Barriers for holes were 0.7 eV too high on average, and Al₂O₃'s and HfO₂'s on silicon 0.9 to 2.3 eV too high. Nine of the alloy channels weren't compared, SiGe among them. The channel's gap, which the barrier for electrons subtracts, is unchecked, as are the density, the permittivity and the bonds.", "properties": {}}, "caveats": ["By our own rule, a cell is partly crystallised if its cations' strongest Bragg peak is over half a perfect crystal's. Glassy ones have 0.15 to 0.4 of it, and some lie between.", "The hybrid's gaps of these glasses can miss those of real films by about 2 eV either way. Silica's is 9.9 eV against a measured 8.9 (Afanas'ev and Stesmans, 2000)."], "quench_ps": 13.8, "partly_crystallised": true, "density_g_cm3": 9.235, "optical_permittivity_zz": 3.767, "gap_ev": {"r2scan": 3.855, "hse06": 4.987, "dielectric_dependent_pbe0": 5.867, "dielectric_dependent_pbe0_with_vibrations": 5.616}, "cations": {"Hf": {"anions_around": 6.0, "median_bond_angstrom": 2.085}, "Lu": {"anions_around": 6.125, "median_bond_angstrom": 2.226}}, "largest_force_left_ev_angstrom": 0.061, "structure_from_learned_potential": {"lattice_angstrom": [[11.316, 0.0, 0.0], [0.0, 11.316, 0.0], [0.0, 0.0, 11.316]], "sites_fractional": [["O", 0.2043, 0.8257, 0.8591], ["O", 0.703, 0.8465, 0.2184], ["O", 0.7815, 0.1109, 0.2024], ["O", 0.8301, 0.7818, 0.6411], ["O", 0.4237, 0.8365, 0.1688], ["O", 0.426, 0.4414, 0.4806], ["Lu", 0.5002, 0.6545, 0.7628], ["Lu", 0.2139, 0.6376, 0.8173], ["Lu", 0.2438, 0.7513, 0.2848], ["O", 0.0838, 0.4134, 0.1222], ["Lu", 0.3668, 0.1511, 0.6448], ["O", 0.1921, 0.9337, 0.3039], ["O", 0.8177, 0.5376, 0.8282], ["Lu", 0.9112, 0.3813, 0.5702], ["Lu", 0.0666, 0.4361, 0.3061], ["O", 0.3978, 0.7005, 0.9213], ["Lu", 0.5225, 0.9165, 0.5301], ["Lu", 0.063, 0.5981, 0.0697], ["O", 0.5771, 0.627, 0.105], ["O", 0.9122, 0.9852, 0.3525], ["Hf", 0.7187, 0.9942, 0.3227], ["Lu", 0.8872, 0.1959, 0.3398], ["Lu", 0.2776, 0.3079, 0.1568], ["O", 0.038, 0.6161, 0.8878], ["O", 0.895, 0.8068, 0.8553], ["O", 0.0804, 0.9676, 0.5612], ["Lu", 0.3875, 0.5812, 0.0739], ["O", 0.2414, 0.3842, 0.3226], ["O", 0.0597, 0.1827, 0.2395], ["O", 0.0856, 0.0574, 0.8214], ["Hf", 0.5566, 0.729, 0.2486], ["O", 0.539, 0.2056, 0.5804], ["O", 0.251, 0.5095, 0.9469], ["O", 0.8842, 0.3877, 0.3459], ["Lu", 0.0359, 0.2382, 0.0489], ["O", 0.5899, 0.5874, 0.5977], ["Hf", 0.3145, 0.8357, 0.0052], ["O", 0.0871, 0.7083, 0.6734], ["O", 0.4182, 0.1961, 0.2065], ["Hf", 0.9262, 0.6585, 0.7533], ["O", 0.7096, 0.9624, 0.9223], ["O", 0.3415, 0.3411, 0.6719], ["O", 0.9505, 0.2861, 0.7347], ["Lu", 0.2535, 0.8604, 0.6457], ["Lu", 0.049, 0.9844, 0.1953], ["Lu", 0.7226, 0.6061, 0.9767], ["Hf", 0.0224, 0.1328, 0.6738], ["O", 0.7158, 0.1485, 0.4275], ["O", 0.2404, 0.7222, 0.4728], ["O", 0.727, 0.9019, 0.4786], ["Lu", 0.0344, 0.9042, 0.9344], ["O", 0.8651, 0.0179, 0.671], ["Lu", 0.7838, 0.1062, 0.0142], ["Lu", 0.7919, 0.349, 0.84], ["O", 0.5906, 0.1262, 0.0473], ["O", 0.3385, 0.2063, 0.4461], ["O", 0.0785, 0.6222, 0.2891], ["O", 0.9263, 0.7552, 0.4292], ["O", 0.6916, 0.1889, 0.8233], ["O", 0.6581, 0.7331, 0.8326], ["O", 0.4344, 0.7897, 0.6355], ["O", 0.6144, 0.9818, 0.6916], ["Lu", 0.5677, 0.3043, 0.0972], ["Hf", 0.744, 0.8768, 0.7777], ["O", 0.1898, 0.9646, 0.0494], ["O", 0.5479, 0.7578, 0.427], ["O", 0.4113, 0.1938, 0.8409], ["Lu", 0.8729, 0.7418, 0.2421], ["O", 0.2306, 0.6993, 0.0986], ["Hf", 0.9096, 0.9093, 0.5228], ["Lu", 0.5425, 0.4021, 0.6357], ["O", 0.4013, 0.6338, 0.2809], ["Lu", 0.5255, 0.2184, 0.383], ["O", 0.72, 0.6271, 0.3212], ["O", 0.1007, 0.4467, 0.504], ["O", 0.3421, 0.983, 0.5205], ["O", 0.3316, 0.9991, 0.7468], ["Lu", 0.2597, 0.0802, 0.9002], ["O", 0.8961, 0.57, 0.5869], ["O", 0.8711, 0.2713, 0.9873], ["Lu", 0.3558, 0.3747, 0.8619], ["O", 0.8629, 0.5992, 0.1164], ["Lu", 0.202, 0.0662, 0.4369], ["O", 0.4136, 0.9813, 0.9774], ["O", 0.541, 0.0202, 0.3361], ["O", 0.1729, 0.1919, 0.5954], ["O", 0.9369, 0.195, 0.5186], ["O", 0.6966, 0.4264, 0.0352], ["Lu", 0.7195, 0.154, 0.6258], ["Lu", 0.067, 0.6408, 0.499], ["Lu", 0.5492, 0.0654, 0.8628], ["Lu", 0.7324, 0.677, 0.5077], ["O", 0.9976, 0.8144, 0.1201], ["Hf", 0.2695, 0.3609, 0.5038], ["O", 0.7338, 0.3492, 0.6349], ["O", 0.4121, 0.3953, 0.062], ["O", 0.9657, 0.0523, 0.0356], ["O", 0.332, 0.5894, 0.682], ["Lu", 0.4712, 0.0267, 0.1548], ["Lu", 0.7527, 0.4682, 0.2258], ["O", 0.5188, 0.4645, 0.8156], ["Lu", 0.413, 0.634, 0.5015], ["O", 0.2149, 0.2412, 0.9884], ["O", 0.6191, 0.3433, 0.2702]]}, "structure_after_r2scan": {"lattice_angstrom": [[11.037, -0.11, 0.084], [-0.11, 11.651, 0.087], [0.084, 0.087, 11.26]], "sites_fractional": [["O", 0.2043, 0.8249, 0.8558], ["O", 0.7118, 0.8404, 0.2239], ["O", 0.7976, 0.1029, 0.2021], ["O", 0.8258, 0.7824, 0.6409], ["O", 0.4242, 0.8327, 0.1688], ["O", 0.4221, 0.448, 0.4827], ["Lu", 0.5024, 0.6493, 0.7613], ["Lu", 0.2149, 0.6404, 0.8125], ["Lu", 0.2459, 0.7601, 0.2786], ["O", 0.0812, 0.4084, 0.1268], ["Lu", 0.3669, 0.1571, 0.6453], ["O", 0.2002, 0.9402, 0.2989], ["O", 0.8122, 0.5363, 0.8229], ["Lu", 0.914, 0.3859, 0.5794], ["Lu", 0.0639, 0.4474, 0.3083], ["O", 0.3955, 0.6945, 0.9191], ["Lu", 0.5251, 0.9126, 0.5327], ["Lu", 0.073, 0.5799, 0.0565], ["O", 0.5772, 0.6272, 0.1046], ["O", 0.9225, 0.9967, 0.3638], ["Hf", 0.7263, 0.9869, 0.3201], ["Lu", 0.8883, 0.1971, 0.344], ["Lu", 0.2679, 0.294, 0.1698], ["O", 0.0333, 0.6125, 0.8804], ["O", 0.8964, 0.8054, 0.8534], ["O", 0.0875, 0.9698, 0.563], ["Lu", 0.3863, 0.5764, 0.0791], ["O", 0.2384, 0.3876, 0.3234], ["O", 0.074, 0.1825, 0.2377], ["O", 0.0919, 0.0537, 0.8157], ["Hf", 0.5597, 0.7271, 0.2478], ["O", 0.5416, 0.2121, 0.5789], ["O", 0.2395, 0.5119, 0.9487], ["O", 0.8816, 0.3846, 0.3433], ["Lu", 0.031, 0.2422, 0.0501], ["O", 0.5905, 0.5878, 0.5972], ["Hf", 0.3185, 0.8303, 1.0], ["O", 0.0872, 0.7142, 0.6701], ["O", 0.4119, 0.1861, 0.2076], ["Hf", 0.9211, 0.6613, 0.7494], ["O", 0.7102, 0.9625, 0.9219], ["O", 0.3375, 0.3392, 0.6747], ["O", 0.955, 0.2872, 0.7429], ["Lu", 0.2504, 0.8742, 0.6544], ["Lu", 0.049, 0.9914, 0.1954], ["Lu", 0.7248, 0.6048, 0.9756], ["Hf", 0.02, 0.1365, 0.6778], ["O", 0.7154, 0.1402, 0.4257], ["O", 0.2411, 0.7271, 0.4654], ["O", 0.7289, 0.9009, 0.4783], ["Lu", 0.0328, 0.9046, 0.9371], ["O", 0.8671, 0.0171, 0.6704], ["Lu", 0.784, 0.1042, 0.0116], ["Lu", 0.784, 0.3513, 0.8454], ["O", 0.5903, 0.1232, 0.0511], ["O", 0.3405, 0.2124, 0.4441], ["O", 0.0691, 0.6274, 0.2852], ["O", 0.9302, 0.7616, 0.4281], ["O", 0.6969, 0.1862, 0.8242], ["O", 0.6571, 0.7332, 0.8358], ["O", 0.4296, 0.7889, 0.6407], ["O", 0.6162, 0.9829, 0.6903], ["Lu", 0.5611, 0.2993, 0.0905], ["Hf", 0.7428, 0.8767, 0.7797], ["O", 0.1946, 0.9576, 0.0485], ["O", 0.5488, 0.7563, 0.4269], ["O", 0.415, 0.1994, 0.848], ["Lu", 0.8852, 0.7298, 0.2397], ["O", 0.2271, 0.698, 0.0961], ["Hf", 0.9141, 0.9092, 0.5254], ["Lu", 0.5395, 0.4054, 0.6357], ["O", 0.3983, 0.6341, 0.2793], ["Lu", 0.5308, 0.2048, 0.3796], ["O", 0.7192, 0.6205, 0.3192], ["O", 0.1004, 0.4529, 0.506], ["O", 0.3488, 0.9913, 0.523], ["O", 0.3411, 0.0074, 0.7522], ["Lu", 0.2606, 0.0816, 0.9081], ["O", 0.8939, 0.5732, 0.5838], ["O", 0.8601, 0.2737, 0.9959], ["Lu", 0.3446, 0.3728, 0.8664], ["O", 0.868, 0.5927, 0.1113], ["Lu", 0.2068, 0.0665, 0.4336], ["O", 0.4187, 0.9747, 0.9756], ["O", 0.5445, 0.014, 0.3315], ["O", 0.1695, 0.1933, 0.5896], ["O", 0.9233, 0.2048, 0.5286], ["O", 0.6901, 0.4289, 0.0313], ["Lu", 0.7245, 0.1584, 0.6243], ["Lu", 0.0673, 0.6449, 0.4978], ["Lu", 0.5476, 0.065, 0.8581], ["Lu", 0.7318, 0.6805, 0.5032], ["O", 0.9881, 0.8316, 0.1211], ["Hf", 0.2676, 0.3611, 0.5036], ["O", 0.7328, 0.351, 0.6416], ["O", 0.4019, 0.3936, 0.0701], ["O", 0.9746, 0.0601, 0.0289], ["O", 0.3306, 0.5821, 0.6794], ["Lu", 0.4642, 0.0217, 0.1562], ["Lu", 0.7497, 0.4651, 0.2236], ["O", 0.5148, 0.4637, 0.8171], ["Lu", 0.4076, 0.6345, 0.5005], ["O", 0.2129, 0.2434, 0.9858], ["O", 0.6192, 0.3317, 0.2632]]}, "run_times": ["r²SCAN and HSE06 on the channel's crystal in our DFT code (8 atoms): 44 s on 16 vCPUs (Intel Xeon).", "melt, quench and vibrations of the glass with PET-MAD, 6 runs (104 atoms): 2,492 to 2,646 s each on 4 vCPUs (AMD EPYC).", "r²SCAN relaxation of the glass in our DFT code, 6 runs (104 atoms): 141 to 782 s each on 16 vCPUs (AMD EPYC, Intel Xeon).", "levels of the glass in our DFT code, once with HSE06 and twice with dielectric-dependent PBE0, 6 runs (104 atoms): 577 to 1,160 s each on 16 vCPUs (AMD EPYC, Intel Xeon).", "melt and quench of the insulator on the channel with PET-MAD, 10 runs (221 atoms): 728 to 1,458 s each on 16 vCPUs (AMD EPYC, Intel Xeon).", "r²SCAN relaxation of the stack in our DFT code, 10 runs (221 atoms): 308 to 902 s each on 16 vCPUs (AMD EPYC, Intel Xeon)."]}